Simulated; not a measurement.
{"formula": "AlP", "space_group": "F-43m", "property": "effective masses", "method": {"name": "r²SCAN without spin–orbit coupling or phonons, as the bare bands' conductivity masses, averaged over each edge's carriers at 300 K", "program": "The DFT code and BoltzTraP2 26.3.1", "known_error": "In our tests against HSE06 with spin–orbit coupling, r²SCAN's mean masses were 8% off for the electrons of 12 semiconductors and 13% off for the holes of nine, which were mostly too light."}, "notes": ["The distance to the next band is the least at one k-point, among the states within 0.1 eV of the edge.", "Spin–orbit coupling splits a degenerate valence top, and in our tests on nine cubic crystals made the holes' density-of-states mass 1.8 times lighter.", "The remaining notes are on the crystal's structure and ground state.", "The gap in r²SCAN is typically 20 to 30% too narrow, by our tests."], "values": {"electron_mass_mₑ": 0.34, "electron_density_of_states_mass_mₑ": 0.77, "effective_density_of_conduction_states_at_300_K_per_cm3": 1.7e+19, "conduction_bottom_at": "X", "distance_to_the_next_conduction_band_eV": 0.91, "hole_mass_mₑ": 0.6, "hole_density_of_states_mass_mₑ": 2.4, "effective_density_of_valence_states_at_300_K_per_cm3": 9.4e+19, "valence_top_at": "Γ", "distance_to_the_next_valence_band_eV": 0.0}, "structure": {"cell": {"a": 5.479}, "sites": [["Al", "4a", 0, 0, 0], ["P", "4c", 0.25, 0.25, 0.25]], "relaxed_in": "r²SCAN", "starting_structure": "a measured one from the Crystallography Open Database"}, "ground_state": {"method": "r²SCAN", "program": "dft", "energy_above_hull_meV_per_atom": 0, "magnetic_order": "none"}, "notes_on_the_results": {"notes": ["Three bands meet at the valence top."]}, "run_times": {"this_property": ["r²SCAN single point with band energies, 6 runs (2 atoms, 6×6×6 k-mesh): from 1 s (bands at 56 k-points) to 3 s (bands at 245 k-points) on 4 vCPUs (AMD EPYC), summing to 12 s.", "BoltzTraP2, band interpolation and Boltzmann transport (2 atoms, 4 bands, 653 irreducible k-points): 67 s on 4 vCPUs (AMD EPYC).", "Together these used 5.3 vCPU-minutes."]}}